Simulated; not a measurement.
{"formula": "Sc3IrAu2", "space_group": "P4/mmm", "property": "electric field gradients and quadrupole couplings", "method": {"name": "r²SCAN", "program": "dft", "known_error": "These runs use's own PAW data, which differ from the ground state's."}, "notes": ["The gradients are for atoms at rest. Vzz is the tensor's principal value of largest size. A coupling is the size of eQVzz/h, for the isotope's tabulated quadrupole moment Q (Stone, IAEA, INDC(NDS)-0833, 2021). A site's number counts its element's sites in the structure's order.", "Spin–orbit coupling is left out, which can move the gradients at and beside Ir and Au. In our tests it moved some heavy elements' by next to nothing, and Bi's in Bi₂Se₃ by over half."], "caution": "Some of these results are doubtful; see the notes after them.", "structure": {"cell": {"a": 3.281, "c": 10.257}, "sites": [["Sc", "1a", 0, 0, 0], ["Sc", "2g", 0, 0, 0.3453], ["Ir", "1d", 0.5, 0.5, 0.5], ["Au", "2h", 0.5, 0.5, 0.1736]], "relaxed_in": "r²SCAN", "starting_structure": "a calculated one from the Alexandria database"}, "values": {"sites": {"Sc1": {"Vzz_1e21_V_per_m2": -0.71, "asymmetry": 0.0, "isotope": "45Sc", "quadrupole_coupling_size_MHz": 3.8, "highest_NQR_line_MHz": 0.813}, "Sc2": {"Vzz_1e21_V_per_m2": 0.37, "asymmetry": 0.0, "isotope": "45Sc", "quadrupole_coupling_size_MHz": 1.96, "highest_NQR_line_MHz": 0.419}, "Ir": {"Vzz_1e21_V_per_m2": -3.95, "asymmetry": 0.0, "isotope": "191Ir", "quadrupole_coupling_size_MHz": 77.9, "highest_NQR_line_MHz": 38.9}, "Au": {"Vzz_1e21_V_per_m2": -0.93, "asymmetry": 0.0, "Vzz_axis": "along c", "isotope": "197Au", "quadrupole_coupling_size_MHz": 12.3, "highest_NQR_line_MHz": 6.17}}}, "ground_state": {"method": "r²SCAN", "program": "dft", "energy_above_hull_meV_per_atom": 15, "magnetic_order": "none", "kind_of_order_is_decided_in_this_method": false}, "notes_on_the_results": {"notes": ["At Au, a coarser mesh of k-points changes the gradient by 14%.", "By Löwdin's projections in the DFT code, Au's d orbitals hold 9.60 electrons, and dxy + dx²−y² − (dxz + dyz)/2 − dz² is +0.01, with z along the axis of Vzz. These counts move charge from anions to cations, so they compare only between sites with like neighbours, and to about 0.03 electron. A positive imbalance makes Vzz more positive, but uneven p orbitals, which aren't counted, often outweigh it.", "The gradient at Au is less sure than the known error says. Those of linear gold(I) were 11 to 38% too small, and those of square-planar gold(III) up to 1.9 mm/s off, most of all where the measured one is near zero.", "The gradient at Ir is less sure than the known error says.", "At Sc1, Sc2 and Ir, a coarser mesh of k-points may change the gradient by up to a quarter, or by 0.04 × 10²¹ V/m² where it is small."]}, "run_times": {"this_property": ["r²SCAN single point with electric field gradients (6 atoms, 3,528 k-points): 31 s on 4 vCPUs (Intel Xeon).", "r²SCAN single point with electric field gradients on a coarser k-mesh as a check (6 atoms, 1,800 k-points): 14 s on 4 vCPUs (AMD EPYC).", "r²SCAN single point (6 atoms, 968 k-points): 18 s on 4 vCPUs (AMD EPYC).", "Together these used 4.2 vCPU-minutes."]}}